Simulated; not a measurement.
{"step": "Al(CH2CHCH2)(C2H5)2* → Al(C2H5)2* + CH2CHCH2*", "face": "CoAl(110)", "about": "Part of a network of reactions for the thermal atomic layer deposition of CoAl on itself. The slab was cut from the crystal at rev-vdW-DF2's lattice (a = 2.839 Å), and is 6.2 Å thick, with its lowest 50% of atoms held and Al and Co outermost. It's the face that NiAl and RhAl have lowest in rev-vdW-DF2, and its surface energy is 5% above that of CoAl's own lowest, (210), at the middle of the film's range of chemical potentials. In rev-vdW-DF2's tests of this slab with Cl, CO and an adatom, a finer k-mesh than the energies' moved an energy of adsorption by up to 0.02 eV (0.8%), a wider cell (where the site was the same) by 0.006 eV (0.3%), and more held layers by 0.04 eV (1.9%), where the percentages are of those energies' mean size. The clean slab has no moment in rev-vdW-DF2, but r²SCAN+rVV10 has a magnetic state that is 41 meV an atom lower, which isn't used.", "method": "Plane-wave PAW DFT in our DFT code. rev-vdW-DF2 made the structures and vibrations, from starts that learned potentials proposed, and r²SCAN+rVV10, optB88-vdW and RPBE are single points on those structures. optB88-vdW is close kin to rev-vdW-DF2, so their agreement shows little, and RPBE has no dispersion, so it binds large fragments too weakly. A star marks what is adsorbed. Each fragment is alone in its cell on a clean face, where a film that grows is crowded and rough. Energies are electronic, with no zero-point energy unless they say so. The slab is Al32Co32, with its lowest 32 atoms held, in a cell of 0.91 nm² by 25 Å, with a dipole correction. Its k-mesh is 2×2 shifted for structures and 3×3 shifted for energies, which are extrapolated from a Gaussian smearing of 0.2 eV. Each energy had a search for lower electronic states. rev-vdW-DF2's also tested for a magnet, and the other methods have spin only where it found one. Wavenumbers are with the slab held still, so by the reduced mass the stretch of a bond to one of its atoms is too low, by up to about half where that atom is much the lighter. Reactants and products are each at their lowest found, and apart, from runs that aren't among those timed here. Free molecules and solids were relaxed in rev-vdW-DF2 too, in cells and meshes of their own, and each method has one cutoff for them and the slab. Atoms count as bonded within 1.22 times the sum of their covalent radii plus 0.1 Å, and hollows of different stacking aren't told apart.", "search": "The learned potential PET-MAD began 32 scans, and refined the lowest, which it also tried at 24 other places. Another learned potential climbed from 32 copies of the lowest tops. A second search began from a low pose of Al(CH2CHCH2)(C2H5)2* that DFT had relaxed, and DFT also tried pulling that apart. DFT tried 4 of the lowest paths, and a lower one may exist. Moves between sites and conformers are taken to be faster than the step. One calculator jumped between all these structures, which is the likely cause of any warning on its trajectory's energy.", "known_errors": ["Against 15 barriers of small molecules on Ru, Rh, Ir and NiAl, derived from measurements (three are those of functionals that match molecular beams, one of them RPBE), the mean absolute error was 0.41 eV (46% of the mean size) in rev-vdW-DF2, 0.50 (55%) in r²SCAN+rVV10, 0.35 (39%) in optB88-vdW and 0.16 (18%) in RPBE. On average rev-vdW-DF2 put the 7 from the gas 0.56 eV (77%) too low, the 5 splittings on the surface 0.29 eV (31%) too low and the 3 recombinations 0.28 eV (22%) too high. In rev-vdW-DF2, 29 differences between them of over 0.2 eV (0.87 on average) were 58% off, and 86% had the right sign. So rev-vdW-DF2 missed our pass mark (0.2 eV and 25%, with differences under 50% off and 85% right in sign). RPBE met it. Trends between faces are barely tested. No measured case had a halogen, a precursor or a large ligand, or was on Mo or a silicide.", "In all 26 whole reactions that were checked against tabulated enthalpies (of metal halides, carbonyls and RuO₄), all four methods put the way from the gaseous precursor to the film too far uphill, by a mean 1.6 to 1.9 eV a molecule (47% to 57% of the mean size). Their spread doesn't show this error, and how it's shared among the steps is unknown.", "A random 162 steps were searched again on PET-MAD alone, about three times as hard and from another seed. In rev-vdW-DF2 its top was over 0.1 eV lower (about 14% of a typical barrier) in 24, and that much higher in 11. Only 10 of the lower ones were converged saddles that lead to the products, and those were at most 0.5 eV lower.", "As a test of the program alone, VASP made r²SCAN+rVV10 single points on the same structures for 1099 steps of smaller fragments without spin. Its barriers differed from our DFT code's by a mean 0.004 eV (0.6% of their mean size), and by at most 0.03."], "outcome": "The top is a saddle that was converged on DFT's forces, with a negative curvature along its mode. DFT relaxations from its two sides gave the structures before and after it. Those could stop at 0.05 eV/Å, so either may be a shelf and no true minimum. The Al–C distance is already 2.63 Å in the minimum before this saddle, as such a bond is stretched in the reactant too.", "top_above_the_reactants_eV": {"rev-vdW-DF2": 0.16, "r²SCAN+rVV10": 0.13, "optB88-vdW": 0.19, "RPBE": 0.14, "range": "0.06 eV, 39% of their mean size (0.06 eV without RPBE)"}, "top_above_the_free_molecule_eV": {"rev-vdW-DF2": -2.69, "r²SCAN+rVV10": -2.95, "optB88-vdW": -2.56, "RPBE": -1.07, "range": "1.88 eV, 81% of their mean size (0.39 eV without RPBE)", "signs": "agree"}, "reaction_energy_eV": {"rev-vdW-DF2": -0.16, "r²SCAN+rVV10": -0.31, "optB88-vdW": -0.06, "RPBE": -0.13, "range": "0.25 eV, 152% of their mean size (0.25 eV without RPBE)", "signs": "agree"}, "rates": {"about": "By transition-state theory, at kT/h over the highest in free energy of the top and the two sides, with no tunnelling, diffusion or count of equivalent paths. Where two fragments meet, a constant is per site, and is to be multiplied by both coverages. The adsorbate's atoms vibrate harmonically on a rigid slab, with imaginary modes and those under 50 cm⁻¹ raised to that, which understates the entropy of what is loosely bound.", "°C": [200, 300, 400], "forward": {"rev-vdW-DF2_zero_point_change_to_the_top_eV": -0.04, "rev-vdW-DF2_prefactor_over_the_top_at_300_°C_per_s": "4.2e+12", "log10_rate_constant_per_s": {"rev-vdW-DF2": [11.4, 11.6, 11.8], "r²SCAN+rVV10": [11.7, 11.9, 12.0], "optB88-vdW": [11.1, 11.4, 11.6], "RPBE": [11.6, 11.8, 12.0], "range": [0.6, 0.5, 0.4], "range_without_RPBE": [0.6, 0.5, 0.4]}}, "backward": {"rev-vdW-DF2_zero_point_change_to_the_top_eV": -0.05, "rev-vdW-DF2_prefactor_over_the_top_at_300_°C_per_s": "8.2e+12", "log10_rate_constant_per_s": {"rev-vdW-DF2": [10.0, 10.6, 10.9], "r²SCAN+rVV10": [8.7, 9.5, 10.0], "optB88-vdW": [10.7, 11.1, 11.4], "RPBE": [10.6, 11.0, 11.3], "range": [2.0, 1.6, 1.4], "range_without_RPBE": [2.0, 1.6, 1.4]}}, "from_the_gas": {"about": "Of an ideal gas that is trapped at every collision, and then either leaves or takes this step, on 15 sites a nm².", "collisions_per_site_and_s_at_10_Pa": [7200.0, 6500.0, 6000.0], "log10_chance_per_collision": {"rev-vdW-DF2": [0.0, 0.0, 0.0], "r²SCAN+rVV10": [0.0, 0.0, 0.0], "optB88-vdW": [0.0, 0.0, 0.0], "RPBE": [0.0, 0.0, 0.0], "range": [0.0, 0.0, 0.0], "range_without_RPBE": [0.0, 0.0, 0.0]}}}, "in_rev-vdW-DF2": {"apart": {"Al(CH2CHCH2)(C2H5)2*": "Al to 2 Al and 2 Co; C to 1 Co (×3)", "Al(C2H5)2*": "Al to 2 Al and 2 Co; C to 1 Co", "CH2CHCH2*": "C to 1 Co (×3)"}, "along_the_path": {"before": {"eV_against_the_top_on_the_structures_mesh": -0.17, "parting_Al1–C16_Å": 2.63, "bonded": "Al to 2 Al and 2 Co; C to 1 Co (×3)"}, "top": {"eV_against_the_top_on_the_structures_mesh": 0.0, "parting_Al1–C16_Å": 3.82, "bonded": "Al to 2 Al and 1 Co; C to 1 Al and 2 Co; C to 1 Co; C to 1 Al and 1 Co"}, "after": {"eV_against_the_top_on_the_structures_mesh": 0.0, "parting_Al1–C16_Å": 3.93, "bonded": "Al to 2 Al and 1 Co; C to 1 Al and 2 Co; C to 1 Co; C to 1 Al and 1 Co"}}, "at_the_top": {"bonds_to_the_slab_Å": {"Al1–Co(s)": [2.34], "Al1–Al(s)": [3.07, 3.16], "C16–Co(s)": [2.2, 2.33], "C16–Al(s)": [2.37], "C19–Co(s)": [1.96], "C21–Co(s)": [2.12], "C21–Al(s)": [2.48]}, "own_bonds_Å": {"Al1–C2": 2.02, "C2–C5": 1.54, "Al1–C9": 2.01, "C9–C12": 1.54, "C16–C19": 1.47, "C19–C21": 1.44}, "bader_charge_e": -0.27, "bader_charges_e": {"Al1": 1.97, "C2": -0.65, "C5": 0.02, "C9": -0.64, "C12": 0.03, "C16": -0.41, "C19": -0.13, "C21": -0.32}, "work_function_eV": {"clean": 5.0, "with_it": 4.39}, "d_band_centre_of_the_bonded_atoms_when_clean_eV": -0.72, "largest_move_of_a_slab_atom_Å": 0.2, "wavenumbers_cm-1": "32 37 45 57 63 70 95 109 136 143 169 181 198 225 231 258 304 314 432 520 545 553 586 589 642 746 839 878 900 907 921 927 931 957 968 984 1018 1123 1151 1156 1176 1206 1213 1307 1349 1354 1358 1383 1391 1398 1428 1437 1446 1453 2790 2866 2884 2888 2890 2893 2899 2918 2929 2944 2947 2960 2964 2992 3009", "structure_Å": "Al1 0.00 0.00 2.14; C2 -1.67 0.44 3.18; H3 -1.76 -0.33 3.97; H4 -2.61 0.41 2.61; C5 -1.52 1.83 3.83; H6 -2.36 2.07 4.50; H7 -1.47 2.63 3.07; H8 -0.60 1.90 4.44; C9 1.46 -0.58 3.39; H10 1.93 -1.51 3.02; H11 0.97 -0.84 4.35; C12 2.55 0.47 3.65; H13 3.31 0.12 4.37; H14 3.09 0.73 2.73; H15 2.13 1.41 4.05; C16 -1.69 -3.40 1.69; H17 -0.86 -3.98 2.12; H18 -1.61 -2.34 2.03; C19 -3.01 -3.99 1.93; H20 -3.80 -3.39 2.38; C21 -3.13 -5.43 1.82; H22 -4.08 -5.87 2.17; H23 -2.27 -6.02 2.18; Al(s) -2.15 0.33 -0.03; Al(s) 1.14 -2.00 -0.03; Co(s) 0.31 0.31 -0.16; Al(s) -0.43 -4.36 -0.07; Co(s) -1.40 -2.08 -0.04; Co(s) -2.98 -4.35 0.00; Al(s) -2.09 -6.66 -0.06"}}, "notes": ["No barrier was sought between the gas and its adsorbed state."], "doubts": ["Some of these results are doubtful; see the notes after them."], "notes_on_the_results": {"doubts": ["Al(CH2CHCH2)(C2H5)2* is 0.28 eV higher in rev-vdW-DF2 in the lowest pose found with no bond past the usual limit.", "On a rigid slab the saddle has no imaginary mode, so its lowest one is left out of the rates."]}, "run_times": ["a search for a fragment's poses with the learned potential PET-MAD (87 atoms): 1,098 s on 16 vCPUs (AMD EPYC).", "a search for a step's saddles with the learned potential PET-MAD, 2 runs (87 atoms): 865 to 2,300 s each on 16 vCPUs (AMD EPYC, Intel Xeon).", "rev-vdW-DF2 search for a saddle and its ends in our DFT code, with the learned potential PET-MAD choosing the steps, 5 runs (87 atoms): 467 to 3,371 s each on 16 vCPUs (AMD EPYC, Intel Xeon).", "rev-vdW-DF2 relaxation of a slab in our DFT code (64 atoms): 17 s on 16 vCPUs (AMD EPYC).", "rev-vdW-DF2 single point on a slab in our DFT code, with a search for lower electronic states, 3 runs (64 to 87 atoms): 11 to 1,884 s each on 16 vCPUs (AMD EPYC, Intel Xeon).", "r²SCAN+rVV10 single point on a slab in our DFT code, with a search for lower electronic states, 2 runs (64 to 87 atoms): 66 to 278 s each on 16 vCPUs (AMD EPYC, Intel Xeon).", "optB88-vdW single point on a slab in our DFT code, with a search for lower electronic states, 2 runs (64 to 87 atoms): 23 to 36 s each on 16 vCPUs (AMD EPYC).", "RPBE single point on a slab in our DFT code, with a search for lower electronic states, 2 runs (64 to 87 atoms): 18 to 51 s each on 16 vCPUs (AMD EPYC, Intel Xeon).", "searches for saddles and their ends with a learned potential, and not DFT (87 atoms): 18 s on one shared H100.", "rev-vdW-DF2 relaxation of a held top in our DFT code, with the learned potential PET-MAD choosing the steps (87 atoms): 91 s on 16 vCPUs (AMD EPYC).", "rev-vdW-DF2 force constants of an adsorbate by finite differences in our DFT code, 4 runs (87 atoms): 455 to 756 s each on 16 vCPUs (Intel Xeon)."]}